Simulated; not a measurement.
{"series": "Sc through sheets with O in place of one chalcogen of the upper face", "what_changes": "the sheet", "about": "These values are gathered from the members' own records, and the series may have further members that aren't given here. A pair of members is compared in the methods that have both. The methods disagree on it if two put it in opposite orders, each by more than any stated margin, and it's otherwise too close to tell if one is within that margin. Signs are counted likewise. A percentage is null where the mean size is within the margin. Agreement between methods doesn't show that they're right.", "quantities": [{"quantity": "the barrier for one neutral atom to pass through, from where it lands on the upper face (0 where it falls into the opening; a low one can hide a deep trap, as it leaves out the energy to get away), in eV", "methods_and_checks": ["Plane-wave PAW DFT in our DFT code, on a neutral, free-standing sheet. r²SCAN+rVV10 (in TaS₂ and NbS₂, rev-vdW-DF2) relaxed the minima and paths, which the learned potential PET-MAD-S 1.6 proposed, and the other functionals are single points at its structures. The barriers are unchecked, as we found no measured one for a metal's passage through a known opening. Against related measurements, mostly on supported sheets or bulk crystals, r²SCAN+rVV10 missed two of our marks. Taking a top under the free atom's energy plus 0.3 eV as passable, it gave 4 of 5 reported outcomes (3 of them inferred with DFT's help), but not the only one that was blocked, Au at bilayer silica. For K on graphene it gave a binding 46% (0.46 eV) stronger, and a height just over 7% lower, than those on graphite, against marks of 25% and 7%. It met our marks on 6 bond lengths in graphene's holes (1.2% off on average; 4 are EXAFS fits of N-doped carbon powders) and on adatoms' sites and magnetism (5 of 6 right, but not Co's site). The search can miss a lower path or minimum. A second one, with other random starts and twice the effort, moved 5 of 58 random cases' barriers by over 0.1 eV: one down by 0.4 eV (53%), and four up by 8 to 14%. Another learned potential led DFT to a barrier over 0.1 eV lower in 2 of 27 (by 4 to 5%), and to such a deeper minimum in 1 of 28 (by 7% of its binding). Cells about twice as large moved 10 barriers by 0.05 eV on average (1.5% of their mean, but 45% of the smallest), and their binding energies by up to 7%, though the cases that depend most on the k-mesh weren't among them. In 4 cases VASP, on the same structures, differed by up to 0.02 eV in the barrier (at most 8%) and up to 0.13 eV in the binding energy (29% of that one)."], "members": [{"member": "monolayer 1H-MoSe₂", "note": "On the way from below the atom meets a trap, out of which it has to climb about 2.2 eV in r²SCAN+rVV10, more than the barrier from that side.", "r²SCAN+rVV10": 2.72, "HSE06+rVV10": 2.74, "rev-vdW-DF2": 2.72, "RPBE": 2.58}, {"member": "monolayer 1H-MoTe₂", "note": "A trap lies on the path, out of which the atom has to climb about 3.4 eV in r²SCAN+rVV10, more than the barrier from above. On the way from below the atom meets a trap, out of which it has to climb about 1.3 eV in r²SCAN+rVV10, more than the barrier from that side. The highest hop stays outside the sheet, on one face, so the crossing itself is easier than the barrier.", "r²SCAN+rVV10": 2.13, "HSE06+rVV10": 2.46, "rev-vdW-DF2": 1.98, "RPBE": 1.66}, {"member": "monolayer 1H-TaS₂", "rev-vdW-DF2": 4.02, "r²SCAN+rVV10": 4.16, "RPBE": 3.79}, {"member": "monolayer 1H-WSe₂", "r²SCAN+rVV10": 2.98, "HSE06+rVV10": 2.9, "rev-vdW-DF2": 3.08, "RPBE": 3.13}, {"member": "monolayer 1H-WS₂", "r²SCAN+rVV10": 4.32, "HSE06+rVV10": 4.14, "rev-vdW-DF2": 4.47, "RPBE": 4.65}], "agreement": {"margin": 0.1, "all methods": {"on_each_member's_sign": {"agree": 5, "disagree": 0}, "on_each_pair's_order": {"agree": 10, "disagree": 0}}, "rev-vdW-DF2 against r²SCAN+rVV10": {"on_each_member's_sign": {"agree": 5, "disagree": 0}, "on_each_pair's_order": {"agree": 10, "disagree": 0}, "mean_difference": -0.008, "mean_absolute_difference_as_percent_of_the_mean_size": 3.3, "mean_absolute_difference_in_changes_between_members_as_percent_of_their_mean_size": 14.4}, "RPBE against r²SCAN+rVV10": {"on_each_member's_sign": {"agree": 5, "disagree": 0}, "on_each_pair's_order": {"agree": 10, "disagree": 0}, "mean_difference": -0.1, "mean_absolute_difference_as_percent_of_the_mean_size": 9.0, "mean_absolute_difference_in_changes_between_members_as_percent_of_their_mean_size": 36.4}, "HSE06+rVV10 against r²SCAN+rVV10": {"on_each_member's_sign": {"agree": 4, "disagree": 0}, "on_each_pair's_order": {"agree": 6, "disagree": 0}, "mean_difference": 0.0225, "mean_absolute_difference_as_percent_of_the_mean_size": 5.0, "mean_absolute_difference_in_changes_between_members_as_percent_of_their_mean_size": 23.9}}}, {"quantity": "the atom's binding energy in the deepest minimum that was found at the opening with the sheet's atoms in their places, from the free atom (positive where it binds), in eV", "methods_and_checks": ["Plane-wave PAW DFT in our DFT code, on a neutral, free-standing sheet. r²SCAN+rVV10 (in TaS₂ and NbS₂, rev-vdW-DF2) relaxed the minima and paths, which the learned potential PET-MAD-S 1.6 proposed, and the other functionals are single points at its structures. The barriers are unchecked, as we found no measured one for a metal's passage through a known opening. Against related measurements, mostly on supported sheets or bulk crystals, r²SCAN+rVV10 missed two of our marks. Taking a top under the free atom's energy plus 0.3 eV as passable, it gave 4 of 5 reported outcomes (3 of them inferred with DFT's help), but not the only one that was blocked, Au at bilayer silica. For K on graphene it gave a binding 46% (0.46 eV) stronger, and a height just over 7% lower, than those on graphite, against marks of 25% and 7%. It met our marks on 6 bond lengths in graphene's holes (1.2% off on average; 4 are EXAFS fits of N-doped carbon powders) and on adatoms' sites and magnetism (5 of 6 right, but not Co's site). The search can miss a lower path or minimum. A second one, with other random starts and twice the effort, moved 5 of 58 random cases' barriers by over 0.1 eV: one down by 0.4 eV (53%), and four up by 8 to 14%. Another learned potential led DFT to a barrier over 0.1 eV lower in 2 of 27 (by 4 to 5%), and to such a deeper minimum in 1 of 28 (by 7% of its binding). Cells about twice as large moved 10 barriers by 0.05 eV on average (1.5% of their mean, but 45% of the smallest), and their binding energies by up to 7%, though the cases that depend most on the k-mesh weren't among them. In 4 cases VASP, on the same structures, differed by up to 0.02 eV in the barrier (at most 8%) and up to 0.13 eV in the binding energy (29% of that one)."], "members": [{"member": "monolayer 1H-MoSe₂", "r²SCAN+rVV10": 3.74, "HSE06+rVV10": 3.73, "rev-vdW-DF2": 3.52, "RPBE": 2.73}, {"member": "monolayer 1H-MoTe₂", "note": "In its deepest minimum the guest has taken the site of one Mo, which it has pushed 2.1 Å away. That minimum still counts, as that atom keeps at least half of its bonds.", "r²SCAN+rVV10": 4.8, "HSE06+rVV10": 5.2, "rev-vdW-DF2": 4.49, "RPBE": 3.74}, {"member": "monolayer 1H-TaS₂", "rev-vdW-DF2": 6.93, "r²SCAN+rVV10": 6.89, "RPBE": 6.17}, {"member": "monolayer 1H-WSe₂", "r²SCAN+rVV10": 3.06, "HSE06+rVV10": 2.93, "rev-vdW-DF2": 2.99, "RPBE": 2.19}, {"member": "monolayer 1H-WS₂", "r²SCAN+rVV10": 3.09, "HSE06+rVV10": 2.92, "rev-vdW-DF2": 3.04, "RPBE": 2.24}], "agreement": {"margin": 0.1, "all methods": {"on_each_member's_sign": {"agree": 5, "disagree": 0}, "on_each_pair's_order": {"agree": 9, "disagree": 0, "too_close_to_tell": 1}}, "rev-vdW-DF2 against r²SCAN+rVV10": {"on_each_member's_sign": {"agree": 5, "disagree": 0}, "on_each_pair's_order": {"agree": 9, "disagree": 0, "too_close_to_tell": 1}, "mean_difference": -0.122, "mean_absolute_difference_as_percent_of_the_mean_size": 3.2, "mean_absolute_difference_in_changes_between_members_as_percent_of_their_mean_size": 9.3}, "RPBE against r²SCAN+rVV10": {"on_each_member's_sign": {"agree": 5, "disagree": 0}, "on_each_pair's_order": {"agree": 9, "disagree": 0, "too_close_to_tell": 1}, "mean_difference": -0.902, "mean_absolute_difference_as_percent_of_the_mean_size": 20.9, "mean_absolute_difference_in_changes_between_members_as_percent_of_their_mean_size": 9.0}, "HSE06+rVV10 against r²SCAN+rVV10": {"on_each_member's_sign": {"agree": 4, "disagree": 0}, "on_each_pair's_order": {"agree": 5, "disagree": 0, "too_close_to_tell": 1}, "mean_difference": 0.0225, "mean_absolute_difference_as_percent_of_the_mean_size": 4.8, "mean_absolute_difference_in_changes_between_members_as_percent_of_their_mean_size": 31.2}}}]}